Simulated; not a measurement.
{"formula": "Sb2Se3", "space_group": "Pnma", "property": "a dopant's or impurity's charge states, levels and formation energy", "of": {"defect": "Cu on Sb's site", "site": ["Sb", "4c", 0.3552, 0.25, 0.9615]}, "series": ["Guests on Sb's site in Sb2Se3 (Pnma)", "Cu on Sb's site in different crystals"], "results": {"r²SCAN+rVV10": {"method": {"name": "r²SCAN+rVV10 supercell at one k-point, searched from several starting structures in PBEsol, corrected for its size, and set against HSE06's band edges, with the energies of the states that are stable or nearly so from a larger supercell of 120 atoms at four k-points", "program": "VASP 6.6.1 for the supercells and the alignment of the band edges, and our DFT code for the host's permittivities, gap in HSE06 and competing phases, with our own scripts for the search, the relaxations and the size correction", "known_error": "As it's run here, against 45 measured levels of 3d metals on a site (19 in Si or Ge), this method was 0.21 eV off on average, or 17% of the gap (101% at worst), and mostly too high, where guessing mid-gap is 24% off. Any that it didn't find in the gap (8) count as at its edge. That missed our pass mark, since it often mistook the change from one guest to another. As it's run here, 30 levels of 3d metals were 0.19 eV from measured ones on average, or 22% of their mean depth, and mostly too high. Any that it didn't find in the gap (1) count as at its edge. The tests of the method as it's run here weren't blind: the calculation, and our rules for which values count, were refined after results on those cases had been seen, though nothing was fitted to them. With earlier builds and no larger supercell, a blind test passed our mark on 28 levels of Ti to Cu, nearly all in tetrahedral semiconductors, whose depths were 0.18 eV from measured ones on average (21% of the mean depth), though both in gaps of over 3.5 eV were 0.8 eV too high. Formation energies were checked only for 8 interstitial 3d metals in Si, and were 0.43 eV (16%) from measured ones on average, and mostly too low.", "formation_energies": "They are VASP's, all raised by 0.03 eV, which is our DFT code's difference from it on single points at a charge of −2, each with its own elements. That is because VASP's PAW files here are lighter."}, "values": {"host_band_gap_in_HSE06_eV": 1.41, "stable_charges": null, "transition_levels": [{"charges": "+2/0", "above_valence_band_eV": null, "below_conduction_band_eV": null}, {"charges": "0/-1", "above_valence_band_eV": null, "below_conduction_band_eV": null}, {"charges": "-1/-2", "above_valence_band_eV": 0.52, "below_conduction_band_eV": 0.89}, {"charges": "-2/-4", "above_valence_band_eV": 1.32, "below_conduction_band_eV": 0.09}], "formation_energy_with_fermi_level_at_valence_band_top_eV": {"+2": 0.26, "+1": 1.31, "0": null, "-1": 1.61, "-2": 2.13, "-4": 4.78}, "formation_energy_with_fermi_level_in_mid_gap_eV": null, "growth_for_these_energies": {"favours_the_defect": "most", "chemical_potentials_from_elements_at_0_K_eV": {"Cu": -0.31, "Sb": -0.62}, "in_equilibrium_with": ["solid CuSe₂ from the Materials Project", "solid CuSe from our own calculations"]}, "unpaired_electrons": {"+2": 0, "0": 0, "-1": 1, "-2": 0, "-4": 0}, "capture_of_a_carrier": {"check_of_the_relaxation_energy": {"method": "r²SCAN+rVV10 in VASP, on its own structures, corrected for each cell's size", "in_the_first_supercell_at_one_k_point_eV": 0.37, "in_120_atoms_with_four_k_points_eV": 0.4}, "charge_before": -1, "captures": "electron", "zero_phonon_line_eV": 0.89, "relaxation_energy_eV": 0.37, "mean_phonon_energy_meV": null, "huang_rhys_factor": null, "classical_barrier_to_nonradiative_capture_eV": null, "emission_peak_if_radiative_eV": 0.52, "emission_width_at_300_K_eV": null}}, "bader_charges": {"method": "Bader's partition of r²SCAN+rVV10's density in our DFT code, on VASP's structures and spins, in units of e. They are usually much smaller than formal charges.", "by_the_cell's_charge": {"+2": {"guest": 0.47, "atom_that_it_replaces": 1.0, "nearest_neighbours": [{"element": "Se", "count": 4, "mean_charge": -0.5, "in_the_perfect_crystal": -0.67}]}, "−1": {"guest": 0.53, "atom_that_it_replaces": 1.0, "nearest_neighbours": [{"element": "Se", "count": 4, "mean_charge": -0.64, "in_the_perfect_crystal": -0.67}]}, "−2": {"guest": 0.37, "atom_that_it_replaces": 1.0, "nearest_neighbours": [{"element": "Se", "count": 3, "mean_charge": -0.68, "in_the_perfect_crystal": -0.66}]}, "−4": {"guest": 0.36, "atom_that_it_replaces": 1.0, "nearest_neighbours": [{"element": "Se", "count": 3, "mean_charge": -0.69, "in_the_perfect_crystal": -0.66}]}}}, "second_code": {"method": "Our DFT code repeated the stable states in r²SCAN+rVV10 as single points on VASP's structures and spins, with its own PAW files and its own energies of the elements. It then searched each for a lower electronic state, with the spin free and the atoms held. The structures, the band edges, any change in a larger supercell and any hydrogen-like estimate are taken from the first calculation, so those aren't checked.", "levels_above_valence_band": {"(−1/−2)": {"VASP_eV": 0.52, "dft_eV": 0.55, "difference_as_percent_of_the_gap": 1.9}}, "search_by_charge": {"+2": "It found no state more than 0.05 eV lower.", "−1": "It found no state more than 0.05 eV lower.", "−2": "It found no state more than 0.05 eV lower.", "−4": "It found no state more than 0.05 eV lower."}}, "g0w0": {"method": "Our DFT code ran G₀W₀ from r²SCAN, without spin–orbit coupling, on the host's own cell, with a k-mesh of 4×2×2, and on the defect's closed shells, with the supercell's 60 sites and one k-point. A closed shell's quasiparticle gives the level with the atoms held, and our own code corrects that for the cell's size, taking its charge as a point. VASP's energy of the relaxation that follows is added where an electron leaves, and subtracted where one arrives. A level that takes several electrons at once is the mean of its steps. These levels weren't converged in the cell's size or checked against measurements, and a d or f level can depend strongly on the functional from which G₀W₀ starts.", "host's_gap_eV": 1.41, "levels": {"(−1/−2)": {"r²SCAN+rVV10's_level_as_percent_of_HSE06's_gap": 37, "G₀W₀'s_level_above_its_valence_band_eV": 0.43, "as_percent_of_its_gap": 31, "steps": [{"from_charge": -2, "to_charge": -1, "G₀W₀'s_level_with_the_atoms_held_eV": 0.09, "r²SCAN+rVV10's_relaxation_energy_eV": 0.33, "change_in_a_larger_supercell_eV": 0.01}]}}}}, "HSE06": {"method": {"name": "HSE06 supercell at one k-point, with the atoms relaxed from where r²SCAN+rVV10 left them after a search in PBEsol, and also from where the other hybrid did, and corrected for its size, with r²SCAN+rVV10's changes of energy in a larger supercell of 120 atoms at four k-points", "program": "Our DFT code, after the semilocal runs in VASP 6.6.1, with our own scripts for the search, the relaxations and the size correction", "known_error": "As it's run here, against 45 measured levels of 3d metals on a site (19 in Si or Ge), this method was 0.18 eV off on average, or 16% of the gap (101% at worst), where guessing mid-gap is 24% off. Any that it didn't find in the gap (7) count as at its edge. That missed our pass mark, since it often mistook the change from one guest to another. As it's run here, 30 levels of 3d metals were 0.18 eV from measured ones on average, or 21% of their mean depth. Any that it didn't find in the gap (5) count as at its edge. The tests of the method as it's run here weren't blind: the calculation, and our rules for which values count, were refined after results on those cases had been seen, though nothing was fitted to them."}, "values": {"host_band_gap_eV": 1.44, "stable_charges": null, "transition_levels": [{"charges": "+4/+2", "above_valence_band_eV": null, "below_conduction_band_eV": null}, {"charges": "+2/-2", "above_valence_band_eV": null, "below_conduction_band_eV": null}, {"charges": "-2/-4", "above_valence_band_eV": null, "below_conduction_band_eV": null}]}}, "DD-RSH-CAM": {"method": {"name": "DD-RSH-CAM supercell at one k-point, with the atoms relaxed from where r²SCAN+rVV10 left them after a search in PBEsol, and also from where the other hybrid did, and corrected for its size, with r²SCAN+rVV10's changes of energy in a larger supercell of 120 atoms at four k-points", "program": "Our DFT code, after the semilocal runs in VASP 6.6.1, with our own scripts for the search, the relaxations and the size correction", "known_error": "As it's run here, against 42 measured levels of 3d metals on a site (19 in Si or Ge), this method was 0.23 eV off on average, or 19% of the gap (89% at worst), where guessing mid-gap is 24% off. Any that it didn't find in the gap (7) count as at its edge. That missed our pass mark, since it often mistook the change from one guest to another. It gave no value for 3 more. As it's run here, 27 levels of 3d metals were 0.44 eV from measured ones on average, or 51% of their mean depth. We count that as a miss. Any that it didn't find in the gap (7) count as at its edge. It gave no value for 3 more, which may be the harder ones. The tests of the method as it's run here weren't blind: the calculation, and our rules for which values count, were refined after results on those cases had been seen, though nothing was fitted to them."}, "values": {"host_band_gap_eV": 1.37, "stable_charges": null, "transition_levels": [{"charges": "+3/+2", "above_valence_band_eV": null, "below_conduction_band_eV": null}, {"charges": "+2/-1", "above_valence_band_eV": null, "below_conduction_band_eV": null}, {"charges": "-1/-2", "above_valence_band_eV": null, "below_conduction_band_eV": null}, {"charges": "-2/-4", "above_valence_band_eV": null, "below_conduction_band_eV": null}]}}}, "explaining_quantities": {"about": "These are for the first supercell, and the charges that came out stable, except those whose energy is only an estimate. Each functional relaxes from the last one's structure, and stops once it's predicted to gain under 8 meV more (16 in r²SCAN, after its first step), so distances may be a few hundredths of an Å off its own minimum, or still the last one's. One k-point can split bonds that should be equal, by as much as 6% for a soft centre in a narrow gap, and so a splitting of that size doesn't show a real distortion. A guest's move off its site may be false too. Orbitals are Kohn–Sham ones at the supercell's one k-point, which misses the band edges, and count from that functional's own valence-band top with no correction for the cell's charge, so they aren't transition levels. The nearest atoms needn't all be bonded.", "host_band_edges_on_r²SCAN+rVV10's_structure_with_the_mean_potentials_aligned": {"r²SCAN+rVV10": {"valence_band_top_eV": 0.0, "conduction_band_bottom_eV": 1.09}, "HSE06": {"valence_band_top_eV": -0.21, "conduction_band_bottom_eV": 1.21}}, "host_static_permittivity_in_r²SCAN_principal_values": [12.8, 101.4, 108.6], "r²SCAN+rVV10": {"moments_and_shares": "within VASP's atomic spheres", "nearest_atoms_of_the_replaced_atom_Å": {"Se": [2.6, 2.8, 2.81, 2.99, 3.01]}, "by_charge": {"+2": {"is_settled": false, "nearest_atoms_Å": {"Se": [2.41, 2.42, 2.44, 2.57, 3.23]}, "guest_off_its_site_Å": 1.77, "largest_move_of_a_host_atom_Å": 2.2, "the_cell's_moment_μB": 0, "highest_filled_orbital": {"eV": 0.1, "percent_on_the_guest": 28}, "lowest_empty_orbital": {"eV": 1.19, "percent_on_the_guest": 2}}, "-1": {"is_settled": false, "nearest_atoms_Å": {"Se": [2.38, 2.44, 2.44, 2.51], "Sb": [3.43]}, "guest_off_its_site_Å": 0.72, "largest_move_of_a_host_atom_Å": 0.57, "the_cell's_moment_μB": 1, "moment_on_the_guest_μB": 0.3, "highest_filled_orbital": {"eV": -0.01, "percent_on_the_guest": 15}, "lowest_empty_orbital": {"eV": 0.42, "percent_on_the_guest": 41}}, "-2": {"is_settled": false, "nearest_atoms_Å": {"Se": [2.33, 2.37, 2.38], "Sb": [3.09, 3.09]}, "guest_off_its_site_Å": 1.19, "largest_move_of_a_host_atom_Å": 0.28, "the_cell's_moment_μB": 0, "highest_filled_orbital": {"eV": 0.11, "percent_on_the_guest": 29}, "lowest_empty_orbital": {"eV": 1.36, "percent_on_the_guest": 0}}, "-4": {"is_settled": false, "nearest_atoms_Å": {"Se": [2.33, 2.37, 2.38], "Sb": [3.08, 3.27]}, "largest_move_of_a_host_atom_Å": 0.69, "the_cell's_moment_μB": 0, "highest_filled_orbital": {"eV": 0.44, "percent_on_the_guest": 1}, "lowest_empty_orbital": {"eV": 1.35, "percent_on_the_guest": 1}}}}, "HSE06": {"moments_and_shares": "Hirshfeld's and Voronoi's, in our DFT code", "nearest_atoms_of_the_replaced_atom_Å": {"Se": [2.58, 2.79, 2.8, 2.97, 2.99]}, "by_charge": {"+4": {"is_settled": false, "nearest_atoms_Å": {"Se": [2.35, 2.38, 2.45, 2.48], "Sb": [3.5]}, "guest_off_its_site_Å": 2.08, "largest_move_of_a_host_atom_Å": 2.61, "the_cell's_moment_μB": 0, "highest_filled_orbital": {"eV": -0.08, "percent_on_the_guest": 2}, "lowest_empty_orbital": {"eV": 0.26, "percent_on_the_guest": 12}}, "+2": {"is_settled": false, "nearest_atoms_Å": {"Se": [2.43, 2.45, 2.45, 2.62, 3.26]}, "guest_off_its_site_Å": 1.77, "largest_move_of_a_host_atom_Å": 2.22, "the_cell's_moment_μB": 0, "highest_filled_orbital": {"eV": 0.02, "percent_on_the_guest": 6}, "lowest_empty_orbital": {"eV": 1.59, "percent_on_the_guest": 1}}, "-2": {"is_settled": false, "nearest_atoms_Å": {"Se": [2.36, 2.4, 2.42], "Sb": [3.16, 3.17]}, "guest_off_its_site_Å": 1.09, "largest_move_of_a_host_atom_Å": 0.3, "the_cell's_moment_μB": 0, "highest_filled_orbital": {"eV": 0.03, "percent_on_the_guest": 7}, "lowest_empty_orbital": {"eV": 1.8, "percent_on_the_guest": 0}}, "-4": {"is_settled": false, "nearest_atoms_Å": {"Se": [2.38, 2.38, 2.39], "Sb": [3.32, 3.35]}, "guest_off_its_site_Å": 0.93, "largest_move_of_a_host_atom_Å": 0.96, "the_cell's_moment_μB": 0, "highest_filled_orbital": {"eV": 0.29, "percent_on_the_guest": 0}, "lowest_empty_orbital": {"eV": 1.77, "percent_on_the_guest": 0}}}}, "DD-RSH-CAM": {"moments_and_shares": "Hirshfeld's and Voronoi's, in our DFT code", "nearest_atoms_of_the_replaced_atom_Å": {"Se": [2.58, 2.79, 2.8, 2.98, 3.0]}, "by_charge": {"+3": {"is_settled": false, "nearest_atoms_Å": {"Se": [2.54, 2.56, 2.57, 2.63, 2.63]}, "guest_off_its_site_Å": 1.76, "largest_move_of_a_host_atom_Å": 2.01, "the_cell's_moment_μB": 1, "moment_on_the_guest_μB": 0.77, "highest_filled_orbital": {"eV": -0.06, "percent_on_the_guest": 1}, "lowest_empty_orbital": {"eV": 1.54, "percent_on_the_guest": 0}}, "+2": {"is_settled": false, "nearest_atoms_Å": {"Se": [2.48, 2.5, 2.52, 2.65, 3.21]}, "guest_off_its_site_Å": 1.76, "largest_move_of_a_host_atom_Å": 2.18, "the_cell's_moment_μB": 0, "highest_filled_orbital": {"eV": -0.02, "percent_on_the_guest": 2}, "lowest_empty_orbital": {"eV": 1.52, "percent_on_the_guest": 0}}, "-1": {"is_settled": false, "nearest_atoms_Å": {"Se": [2.49, 2.52, 2.54, 2.55, 3.22]}, "guest_off_its_site_Å": 0.49, "largest_move_of_a_host_atom_Å": 0.45, "the_cell's_moment_μB": 1, "moment_on_the_guest_μB": 0.8, "highest_filled_orbital": {"eV": -0.12, "percent_on_the_guest": 1}, "lowest_empty_orbital": {"eV": 1.7, "percent_on_the_guest": 2}}, "-2": {"is_settled": false, "nearest_atoms_Å": {"Se": [2.43, 2.46, 2.47], "Sb": [3.3, 3.31]}, "guest_off_its_site_Å": 0.91, "largest_move_of_a_host_atom_Å": 0.3, "the_cell's_moment_μB": 0, "highest_filled_orbital": {"eV": -0.01, "percent_on_the_guest": 3}, "lowest_empty_orbital": {"eV": 1.73, "percent_on_the_guest": 0}}, "-4": {"is_settled": false, "nearest_atoms_Å": {"Se": [2.46, 2.47, 2.48, 3.24, 3.39]}, "guest_off_its_site_Å": 0.63, "largest_move_of_a_host_atom_Å": 0.92, "the_cell's_moment_μB": 0, "highest_filled_orbital": {"eV": 0.32, "percent_on_the_guest": 0}, "lowest_empty_orbital": {"eV": 1.7, "percent_on_the_guest": 0}}}}}, "structure": {"host": {"relaxed_in": "r²SCAN+rVV10", "relaxed_by": "our DFT code", "cell": {"a": 12.011, "b": 3.989, "c": 11.609}, "sites": [["Sb", "4c", 0.0304, 0.25, 0.171], ["Sb", "4c", 0.3552, 0.25, 0.9615], ["Se", "4c", 0.0531, 0.25, 0.6286], ["Se", "4c", 0.2104, 0.25, 0.3061], ["Se", "4c", 0.3721, 0.25, 0.5542]], "starting_structure": "a measured one from the Crystallography Open Database"}, "defect_in_r²SCAN+rVV10": {"supercell_vectors_Å": [[0.0, 0.0, -11.609], [0.0, -11.966, 0.0], [-12.011, 0.0, 0.0]], "the_16_nearest_atoms_from_the_guest_by_charge_Å": {"+2, not settled": [["Se", 1.22, -2.04, 0.38], ["Se", 0.1, -0.12, -2.42], ["Se", 1.24, 2.06, 0.38], ["Se", -1.51, 0.15, 2.07], ["Se", -2.54, -1.84, -0.8], ["Sb", 2.21, 0.08, 2.46], ["Se", -2.59, 2.16, -0.74], ["Se", 2.45, 0.03, -2.7], ["Sb", -3.74, 0.14, 0.62], ["Se", -0.57, 1.91, -3.62], ["Sb", 3.57, 1.97, -0.8], ["Sb", 3.57, -2.0, -0.77], ["Sb", 0.13, 3.85, -1.74], ["Sb", 0.17, -4.2, -1.57], ["Se", 4.41, 0.0, 1.03], ["Se", -1.56, -3.81, 2.21]], "-1, not settled": [["Se", 2.27, 0.41, -0.59], ["Se", -1.28, -1.68, -1.22], ["Se", -1.01, 1.96, -1.05], ["Se", 0.6, -1.38, 2.0], ["Sb", 0.87, -1.74, -2.82], ["Se", 0.82, 2.33, 2.52], ["Sb", 3.08, -1.59, 1.2], ["Sb", -0.43, -3.65, 0.5], ["Sb", 0.98, 2.23, -2.82], ["Se", -3.12, -1.77, 1.62], ["Sb", 3.14, 2.3, 1.34], ["Se", -3.08, 2.25, 1.61], ["Sb", -0.33, 4.12, 0.56], ["Se", -0.22, 0.27, -4.22], ["Se", 1.95, -3.72, -0.58], ["Se", 2.02, 4.29, -0.53]], "-2, not settled": [["Se", 2.33, 0.04, 0.07], ["Se", -1.2, -1.96, -0.57], ["Se", -1.18, 1.99, -0.58], ["Sb", 0.92, -2.0, -2.16], ["Sb", 0.93, 1.99, -2.18], ["Se", -0.17, -0.01, -3.61], ["Se", 0.82, -1.93, 3.07], ["Se", 0.85, 2.02, 3.14], ["Sb", -0.28, -3.87, 1.2], ["Sb", -0.3, 3.94, 1.14], ["Sb", 3.13, -1.9, 1.91], ["Sb", 3.12, 1.96, 1.92], ["Se", -3.02, 1.94, 2.24], ["Se", -3.04, -2.08, 2.26], ["Se", 2.06, -3.95, 0.08], ["Se", 2.06, 3.99, 0.07]], "-4, not settled": [["Se", 2.33, -0.02, 0.05], ["Se", -1.2, 1.94, -0.66], ["Se", -1.09, -2.01, -0.69], ["Sb", 0.97, 1.95, -2.18], ["Sb", 1.03, -2.08, -2.3], ["Se", -0.12, -0.06, -3.64], ["Se", 0.83, -1.99, 3.01], ["Se", 0.8, 1.94, 3.12], ["Se", -2.82, -2.05, 1.96], ["Sb", 3.05, 1.93, 1.83], ["Sb", -0.24, -3.88, 1.12], ["Sb", -0.47, 3.9, 1.11], ["Se", -2.99, 1.93, 2.15], ["Sb", 3.17, -1.94, 1.9], ["Se", 2.02, 3.92, 0.03], ["Se", 2.11, -4.0, 0.02]]}}}, "notes": {"on all the methods": ["Charges from +4 to −4 were calculated, in a supercell of 60 atoms whose images lie 11.6 Å apart. There, at one mean-value k-point, away from Γ, VASP relaxed 212 defect structures with PBEsol, and then, with r²SCAN+rVV10, the best at each charge that the defect held. A relaxation stops, often at its first step in the second functional, once it is predicted to gain under 4 meV more in the first or 8 meV in the second (16 after its first step), and that gain is counted. One that runs out of steps may have up to 50 meV left. The size correction (after Kumagai and Oba) uses a static permittivity of 13 to 109 by axis. Of the structures in PBEsol, 84 began from random distortions on the reported site, at charges of +4, +3, +2, 0, −1, −2 and −4, and 33 of these came to no usable end. Where PBEsol left other forms near the best there, the lowest few were relaxed in r²SCAN+rVV10 too. Last, 19 in PBEsol began from the best structure of a nearby charge. That stage found no clearly lower state that is counted. Since the first supercell's size can decide between close structures, four more of them, at charges of +3 and −4, were relaxed in r²SCAN+rVV10 in a larger one too. No clearly lower state came of that. Each of two sites of Sb had its own search through the charges. The numbers here are for the site Sb2, on which the defect costs least in r²SCAN+rVV10, to within 0.05 eV, at a charge of +2.", "The levels on the other site are only for information, and are from r²SCAN+rVV10's energies in the first supercell, counted from HSE06's valence-band top. On Sb1 it costs 0.18 eV less in mid-gap, and has (+2/0) at 0.26 eV; (0/−1) at 0.30 eV; (−1/−2) at 0.62 eV, though not all of that is settled.", "Only the nearest neighbours are listed, so longer bonds may be left out.", "An element's sites are numbered in the order in which the structure lists them.", "Every value leaves out spin–orbit coupling, which in r²SCAN+rVV10 narrows the host's gap by 0.09 eV (8%).", "The host was relaxed with its symmetry kept. On a coarser k-mesh that both codes took, VASP's gap with the supercell's PAW files differs from our DFT code's in HSE06 by −0.030 eV (−2.1%), and in DD-RSH-CAM by −0.054 eV (−4.0%). The conduction-band bottom is set by our DFT code's gap, so depths below it from VASP's cells would change by as much against VASP's own.", "DD-RSH-CAM's share of exact exchange comes from the electronic permittivity in r²SCAN, and wasn't made self-consistent. Fitted to the screening in the random-phase approximation on r²SCAN's bands, its inverse range is 1.19 Å⁻¹.", "The search can still miss a lower structure. In 91 settled defects of a random sample, twelve further random starting structures at each charge that they held lowered the least energy at some Fermi level by over 0.1 eV in 11, in r²SCAN's first supercell. The median of those falls was 0.4 eV (17% of the gap), and the largest 1.9 eV. Counting unstable charges too, 27 of 424 states fell by over 0.1 eV. This record's values include no such further random structures.", "To scale any error here, 0.1 eV is 7.1% of this crystal's gap in HSE06. The tests and other runs of ours that the methods' notes cite mostly used earlier builds of the programs."], "on r²SCAN+rVV10": ["Aligned by the mean electrostatic potential, HSE06's valence-band top lies 0.21 eV below r²SCAN+rVV10's, and its conduction-band bottom 0.12 eV above r²SCAN+rVV10's, whose gap is 1.09 eV with the supercell's settings. Unless it is said below, a deep level stays put while those edges move, so its depth changes by that edge's shift.", "With r²SCAN+rVV10, VASP also relaxed the states that are stable or nearly so in a larger supercell, of 120 atoms whose images lie 16.7 Å apart, and corrected them likewise. That changed their energies by +0.17 eV at +3, −0.04 eV at +2, −0.02 eV at +1, +0.04 eV at 0, +0.04 eV at −1, +0.05 eV at −2 and +0.37 eV at −4. In that cell they and the perfect crystal were last relaxed with four k-points in place of one, which by itself changed their energies by up to 0.01 eV, except that a state with a trapped or a widely spread carrier kept one, and takes that change from a state without it. The results include those changes, while the structures and the relaxation that follows a capture are the first cell's. Any other charge takes the change of the nearest one that was repeated. Counting from the valence-band top, the first cell alone gave (+3/+2) at 0.27 eV; (+2/−1) at 0.42 eV; (−1/−2) at 0.51 eV; (−2/−4) unsettled at 1.16 eV. Not all of that is settled.", "The level (−2/−4) is where those two charges cross, but the charge −3 may be stable between them, since no sure result came of the search for a distortion that traps its hole. The charge of −2 may not be stable at all, since the state at a charge of −3 may lie lower.", "At a charge of −2, it has 3 Se at 2.33 to 2.38 Å, where Sb had 5 Se at 2.60 to 2.99 Å (of which 2 Se are now 3.72 to 3.83 Å away), and lies 1.2 Å off the site. At a charge of −1, with one unpaired electron and 55% of the atoms' spin on one Cu and one Se, it has 4 Se at 2.38 to 2.51 Å, where Sb had 5 Se at 2.60 to 2.99 Å (of which 1 Se is now 3.53 Å away), and lies 0.7 Å off the site. At a charge of −4, it has 3 Se at 2.33 to 2.38 Å, where Sb had 5 Se at 2.60 to 2.99 Å (of which 2 Se are now 3.71 to 3.76 Å away), and lies 1.1 Å off the site. At a charge of +2, it has 4 Se at 2.41 to 2.57 Å, where Sb had 5 Se at 2.60 to 2.99 Å (of which 2 Se are now 3.65 to 4.13 Å away), and lies 1.8 Å off the site, and one Se atom has moved 2.2 Å towards the defect's site, and two Se have formed a bond of 2.37 Å.", "At a charge of 0 it or the atoms near it can rearrange, but the best such structure that was found misses being stable by 0.24 eV where it comes nearest: it has 4 Se at 2.39 to 2.51 Å, where Sb had 5 Se at 2.60 to 2.99 Å (of which 1 Se is now 3.82 Å away), and lies 1.0 Å off the site, and one Se atom has moved 1.2 Å towards the defect's site, and two Se have formed a bond of 2.44 Å.", "At a charge of −1 the defect can capture an electron from the conduction-band bottom, which frees 0.89 eV. The atoms then move, by 9.7 amu^½ Å in mass-weighted distance, and give 0.37 eV to phonons, so the emission peaks at 0.52 eV. Of that relaxation, 0.10 eV is the correction for the cell's size, mostly for the ions' polarisation beyond it. The motion and its forces are only those within the cell. Any error in HSE06's gap passes into these energies. So this capture's relaxation probably includes a step from one well to another, which one pair of parabolas doesn't describe, and no phonon energy, Huang–Rhys factor, barrier or width is given. This isn't the light of a transition within Cu's own d or f shells, which wasn't calculated. In our tests of an earlier version of this method in GaN, emission peaks were 0.15 to 0.9 eV too low, or 4 to 26% of its gap.", "At a charge of +4 and +2 at least one starting structure didn't settle, or moved atoms too far out for this cell, and is left out. Where Cu has a partly filled d or f shell, its levels are less sure, since r²SCAN misplaces such a shell. No sure result came of the search for a distortion that traps a hole at a charge of −4, so a lower state at a charge of −3 may have been missed.", "These further numbers aren't settled. A state at a charge of +4 isn't counted, since a carrier is too loosely held for this method to be trusted on its energy. If it is counted, then by r²SCAN+rVV10's own states, at +4, +3, +2, +1, 0, −1, −2 and −4, (+4/+2) lies 0.09 eV above the valence-band top. A carrier in a wide orbital is counted from its band edge there, and moves with it from r²SCAN to HSE06. The energy of so spread a hole depends on the cell. At its one k-point, the perfect crystal's highest filled level lies 0.11 eV below the valence-band top. With a calculated band mass of 0.64 free-electron masses, a hydrogen-like model would bind the hole at a charge of −3 by roughly 0.052 eV.", "The closed shell at a charge of 0 came out unstable beside a stable open one, from whose structure it may not have been started. So a lower form or spin of it may have been missed, and its energy and levels aren't settled. That charge may be the lowest in mid-gap, so the energy there isn't settled.", "These numbers aren't settled, and are only for information. The charges that came out stable are +2, −1, −2 and −4. With the Fermi level at the valence-band top, the formation energy came out at 1.40 eV at a charge of 0. Counted from the valence-band top, the runs put the level (+2/−1) at 0.45 eV. In mid-gap the formation energy came out at 0.72 eV.", "With the Fermi level less than 0.35 eV below the conduction-band bottom its energy is below zero, so it would form until it had pushed the Fermi level back.", "The level (−2/−4) lies inside r²SCAN's own conduction band, and would leave the gap if it moved with that edge to HSE06's. The level (−2/−4) lies so near the conduction-band bottom that the charge −4 may not be stable.", "The chemical potentials rest on energies at 0 K in r²SCAN+rVV10, by our DFT code, of the elements, the host and any competing phases, each relaxed within its symmetry and searched for lower magnetic states in small cells. Those phases were picked from lists of known and predicted crystals by earlier calculations and learned potentials' estimates, so one may have been missed. Unmeasured cells that seem to be only the host with a little of the guest weren't counted."], "on HSE06": ["Our DFT code then relaxed the perfect cell and 13 of the defect's structures in HSE06, on the same lattice but without dispersion forces. The perfect cell's atoms moved by up to 0.03 Å, which gained 0.14 eV, and the defect's structures were given the same moves beforehand. The valence-band top and the gap of 1.44 eV are HSE06's by our DFT code for the crystal's own cell, whose atoms were relaxed likewise, but on a k-mesh and with its symmetry kept. That widened the gap by 0.03 eV.", "The study in r²SCAN has these doubts. The closed shell at a charge of 0 came out unstable beside a stable open one, from whose structure it may not have been started. So a lower form or spin of it may have been missed, and its energy and levels aren't settled. That charge may be the lowest in mid-gap, so the energy there isn't settled. The hybrid started only from its structures and what those became in the other hybrid, so a level beside a charge of 0 isn't settled here either.", "A carrier is widely spread in the hybrid. In so small a cell such a hole's exchange with itself and the size correction tend to make its level too deep, and it may really be shallow. The levels beside a charge of +4 aren't settled.", "At each structure's end our DFT code searched for a lower electronic state, with the net spin free. The atoms were held in that search, so it can miss a state that is lower only once they have moved. For the states that count it found none more than 0.03 eV lower.", "At a charge of +1 the defect was also relaxed from the structure and spin that it has in DD-RSH-CAM, which gave no clearly lower state that it holds tightly. At a charge of −1 the defect was also relaxed from the structure and spin that it has in DD-RSH-CAM, which gave no clearly lower state that it holds tightly. At a charge of −2 the defect was also relaxed from the structure and spin that it has in DD-RSH-CAM, which gave no clearly lower state that it holds tightly. At a charge of −4 the defect was also relaxed from the structure and spin that it has in DD-RSH-CAM, which gave no clearly lower state that it holds tightly.", "With r²SCAN+rVV10, VASP also relaxed the states that are stable or nearly so in a larger supercell, of 120 atoms whose images lie 16.7 Å apart, and corrected them likewise. That changed their energies by +0.17 eV at +3, −0.04 eV at +2, −0.02 eV at +1, +0.04 eV at 0, +0.04 eV at −1, +0.05 eV at −2 and +0.37 eV at −4. In that cell they and the perfect crystal were last relaxed with four k-points in place of one, which by itself changed their energies by up to 0.01 eV, except that a state with a trapped or a widely spread carrier kept one, and takes that change from a state without it. HSE06 wasn't run in that cell, and its energies at those charges are given the same changes. Any other charge takes the change of the nearest one that was repeated.", "As the Fermi level rises through the gap, the defect's charge seems to go from +4 to +2, then −2, then −4. (+4/+2) isn't settled, and came out 0.15 eV above the valence-band top and 1.29 eV below the conduction-band bottom. It takes more than one electron at once, but there the charge +3 lies 0.01 eV higher, so near that a negative U isn't shown. (+2/−2) isn't settled, and came out 0.52 eV above the valence-band top and 0.92 eV below the conduction-band bottom. It takes more than one electron at once (negative U), and there the charge +1 lies 0.45 eV higher, 0 lies 0.14 eV higher and −1 lies 0.08 eV higher. (−2/−4) isn't settled: at a charge of −3, no sure result came of the search for a distortion that traps its hole. Whatever that state's energy, the charges −2 and −4 cross 1.38 eV above the valence-band top and 0.06 eV below the conduction-band bottom. The charge of −2 may not be stable at all, since the state at a charge of −3 may lie lower.", "Counting from the valence-band top, the study from r²SCAN+rVV10's energies, in HSE06's gap of 1.41 eV on r²SCAN's structure, has (+2/−1) at 0.45 eV; (−1/−2) at 0.52 eV; (−2/−4) unsettled at 1.32 eV. Not all of that study's levels are settled.", "At a charge of −2, it has 3 Se at 2.36 to 2.42 Å, where Sb had 5 Se at 2.57 to 2.98 Å (of which 2 Se are now 3.64 to 3.73 Å away), and lies 1.1 Å off the site. At a charge of −4, it has 3 Se at 2.38 Å, where Sb had 5 Se at 2.57 to 2.98 Å (of which 2 Se are now 3.49 to 3.63 Å away), and lies 0.9 Å off the site, and 2 Sb atoms have moved 0.9 to 1.0 Å off their sites. At a charge of +2, it has 4 Se at 2.43 to 2.62 Å, where Sb had 5 Se at 2.57 to 2.98 Å (of which 2 Se are now 3.66 to 4.11 Å away), and lies 1.8 Å off the site, and one Se atom has moved 2.2 Å towards the defect's site, and two Se have formed a bond of 2.35 Å. At a charge of +4, it has 4 Se at 2.35 to 2.48 Å, where Sb had 5 Se at 2.57 to 2.98 Å (of which 3 Se are now 3.53 to 3.99 Å away), and lies 2.1 Å off the site, and one Se atom has moved 2.6 Å towards the defect's site, and two Se have formed a bond of 2.32 Å.", "At a charge of 0 it can rearrange, but the best such structure that was found misses being stable by 0.14 eV where it comes nearest: it has 4 Se at 2.42 to 2.56 Å, where Sb had 5 Se at 2.57 to 2.98 Å (of which 1 Se is now 3.79 Å away), and lies 1.0 Å off the site, and one Se atom has moved 1.2 Å towards the defect's site, and two Se have formed a bond of 2.40 Å.", "The defect's own relaxation in HSE06 gained 0.07 eV at +4, 0.06 eV at +3, 0.06 eV at +2, 0.13 eV at +1, 0.05 eV at 0, 0.03 eV at −1, 0.07 eV at −2 and 0.17 eV at −4. At a charge of +4 a carrier has a wide orbital, which in so small a cell gains up to 0.08 eV too much by exchange with itself, so it may be bound that much less.", "The following capture's numbers are only for information, and aren't settled, since one of its two states isn't counted as stable. At a charge of +1 the defect can capture a hole from the valence-band top, which frees 0.97 eV. Of that relaxation, 0.07 eV is the correction for the cell's size, mostly for the ions' polarisation beyond it. The motion and its forces are only those within the cell. An atom moves by 1.5 Å or more, even to the nearest copy of the final structure. The two states' parabolas cross 0.01 eV up, which is the classical barrier to capture without light. Any error in HSE06's gap passes into these energies. This capture is at the level (+2/+1), 0.97 eV above the valence-band top and 0.47 eV below the conduction-band bottom. That isn't among the levels above, since the state at a charge of +1 misses being stable by 0.45 eV where it comes nearest. In that state, with one unpaired electron and 65% of the atoms' spin on one Cu and two Se, it has 4 Se at 2.40 to 2.46 Å, where Sb had 5 Se at 2.57 to 2.98 Å (of which 1 Se is now 3.69 Å away), and lies 0.8 Å off the site, and one Se atom has moved 1.2 Å towards the defect's site, and two Se have formed a bond of 2.35 Å.", "At a charge of +4 and +2 at least one starting structure didn't settle, or moved atoms too far out for this cell, and is left out. Where Cu has a partly filled d or f shell, its levels are less sure, since its starting structures and spins come from semilocal functionals, and a hybrid too can misplace such a shell. That near the valence-band top, and at so high a charge, (+4/+2) may not lie in the gap at all, given the error of the correction for the cell's size. No sure result came of the search for a distortion that traps a hole at a charge of −4, so a lower state at a charge of −3 may have been missed.", "At a charge of +4 it has moved so far that it is really an interstitial beside a vacancy."], "on DD-RSH-CAM": ["Our DFT code then relaxed the perfect cell and 13 of the defect's structures in DD-RSH-CAM, on the same lattice but without dispersion forces. The perfect cell's atoms moved by up to 0.03 Å, which gained 0.07 eV, and the defect's structures were given the same moves beforehand. The valence-band top and the gap of 1.37 eV are DD-RSH-CAM's by our DFT code for the crystal's own cell, whose atoms were relaxed likewise, but on a k-mesh and with its symmetry kept. That widened the gap by 0.02 eV. DD-RSH-CAM's share of exact exchange falls from 100% at short range to 7% at long range, which is the inverse of the crystal's electronic permittivity, and is half way between at 0.4 Å.", "The study in r²SCAN has these doubts. The closed shell at a charge of 0 came out unstable beside a stable open one, from whose structure it may not have been started. So a lower form or spin of it may have been missed, and its energy and levels aren't settled. That charge may be the lowest in mid-gap, so the energy there isn't settled. The hybrid started only from its structures and what those became in the other hybrid, so a level beside a charge of 0 isn't settled here either.", "At each structure's end our DFT code searched for a lower electronic state, with the net spin free. The atoms were held in that search, so it can miss a state that is lower only once they have moved. For the states that count it found none more than 0.03 eV lower.", "At a charge of +1 the defect was also relaxed from the structure and spin that it has in HSE06, which gave no clearly lower state that it holds tightly. At a charge of −1 the defect was also relaxed from the structure and spin that it has in HSE06, which gave no clearly lower state that it holds tightly. At a charge of −2 the defect was also relaxed from the structure and spin that it has in HSE06, which gave no clearly lower state that it holds tightly. At a charge of −4 the defect was also relaxed from the structure and spin that it has in HSE06, which gave no clearly lower state that it holds tightly.", "With r²SCAN+rVV10, VASP also relaxed the states that are stable or nearly so in a larger supercell, of 120 atoms whose images lie 16.7 Å apart, and corrected them likewise. That changed their energies by +0.17 eV at +3, −0.04 eV at +2, −0.02 eV at +1, +0.04 eV at 0, +0.04 eV at −1, +0.05 eV at −2 and +0.37 eV at −4. In that cell they and the perfect crystal were last relaxed with four k-points in place of one, which by itself changed their energies by up to 0.01 eV, except that a state with a trapped or a widely spread carrier kept one, and takes that change from a state without it. DD-RSH-CAM wasn't run in that cell, and its energies at those charges are given the same changes. Any other charge takes the change of the nearest one that was repeated.", "As the Fermi level rises through the gap, the defect's charge seems to go from +3 to +2, then −1, then −2, then −4. (+3/+2) isn't settled, and came out 0.37 eV above the valence-band top and 1.01 eV below the conduction-band bottom. (+2/−1) isn't settled: at a charge of 0, a further hole may well be held like the one before it, but this method can't show by how much. Whatever that state's energy, the charges +1 and −1 cross 0.22 eV above the valence-band top and 1.15 eV below the conduction-band bottom, so the acceptor level is at least that deep. The charge of +2 may not be stable at all, since the state at a charge of 0 may lie lower. (−1/−2) isn't settled, and came out 0.85 eV above the valence-band top and 0.52 eV below the conduction-band bottom. (−2/−4) isn't settled: at a charge of −3, no sure result came of the search for a distortion that traps its hole. Whatever that state's energy, the charges −2 and −4 cross 1.33 eV above the valence-band top and 0.04 eV below the conduction-band bottom. The charge of −2 may not be stable at all, since the state at a charge of −3 may lie lower.", "Counting from the valence-band top, the study from r²SCAN+rVV10's energies, in HSE06's gap of 1.4 eV, has (+2/−1) at 0.45 eV; (−1/−2) at 0.52 eV; (−2/−4) unsettled at 1.32 eV. That puts (+2/−1) 0.96 eV and (−1/−2) 0.89 eV below HSE06's conduction-band bottom. Not all of that study's levels are settled.", "At a charge of −2, it has 3 Se at 2.43 to 2.47 Å, where Sb had 5 Se at 2.57 to 2.98 Å (of which 2 Se are now 3.50 to 3.60 Å away), and lies 0.9 Å off the site. At a charge of −1, with one unpaired electron and 80% of the atoms' spin on one Cu, it has 4 Se at 2.49 to 2.55 Å, where Sb had 5 Se at 2.57 to 2.98 Å (of which 1 Se is now 3.22 Å away), and lies 0.5 Å off the site. At a charge of −4, it has 3 Se at 2.47 Å, where Sb had 5 Se at 2.57 to 2.98 Å (of which 2 Se are now 3.24 to 3.39 Å away), and lies 0.6 Å off the site, and 2 Sb atoms have moved 0.8 to 0.9 Å off their sites. At a charge of +2, it has 4 Se at 2.48 to 2.65 Å, where Sb had 5 Se at 2.57 to 2.98 Å (of which 2 Se are now 3.72 to 4.10 Å away), and lies 1.8 Å off the site, and one Se atom has moved 2.2 Å towards the defect's site, and two Se have formed a bond of 2.35 Å. At a charge of +3, with one unpaired electron and 76% of the atoms' spin on one Cu, it has 5 Se at 2.54 to 2.63 Å, where Sb had 5 Se at 2.57 to 2.98 Å (of which 2 Se are now 3.91 to 4.05 Å away), and lies 1.8 Å off the site, and one Se atom has moved 2.0 Å towards the defect's site, and two Se have formed a bond of 2.34 Å.", "At a charge of 0 it can rearrange, but the best such structure that was found misses being stable by 0.40 eV where it comes nearest: it has 4 Se at 2.47 to 2.61 Å, where Sb had 5 Se at 2.57 to 2.98 Å (of which 1 Se is now 3.75 Å away), and lies 0.9 Å off the site, and one Se atom has moved 1.2 Å towards the defect's site, and two Se have formed a bond of 2.39 Å.", "In DD-RSH-CAM some of the charge is in a band at a charge of +4, so that state is left out.", "The defect's own relaxation in DD-RSH-CAM gained 0.11 eV at +3, 0.11 eV at +2, 0.25 eV at +1, 0.11 eV at 0, 0.16 eV at −1, 0.14 eV at −2 and 0.20 eV at −4.", "The following capture's numbers are only for information, and aren't settled, since one of its two states isn't counted as stable. At a charge of +1 the defect can capture a hole from the valence-band top, which frees 0.70 eV. Of that relaxation, 0.05 eV is the correction for the cell's size, mostly for the ions' polarisation beyond it. The motion and its forces are only those within the cell. An atom moves by 1.5 Å or more, even to the nearest copy of the final structure. Any error in DD-RSH-CAM's gap passes into these energies. So this capture's relaxation may include a step from one well to another, which one pair of parabolas doesn't describe, and no phonon energy, Huang–Rhys factor, barrier or width is given. The two charges' structures weren't found in matching places and orientations, and copies that are alike in the crystal can differ in energy in this supercell at its one k-point. So the final state was relaxed again from its copy nearest the initial structure, and ended 0.06 eV lower. The relaxation above is to the state as first found, and is unsure by at least that difference, which is 5% of it. This capture is at the level (+2/+1), 0.70 eV above the valence-band top and 0.67 eV below the conduction-band bottom. That isn't among the levels above, since the state at a charge of +1 misses being stable by 0.32 eV where it comes nearest. In that state, with one unpaired electron and 78% of the atoms' spin on one Cu, it has 4 Se at 2.41 to 2.60 Å, where Sb had 5 Se at 2.57 to 2.98 Å (of which 1 Se is now 3.44 Å away), and lies 0.6 Å off the site, and one Se atom has moved 1.2 Å towards the defect's site, and two Se have formed a bond of 2.39 Å.", "At a charge of +4 and +2 at least one starting structure didn't settle, or moved atoms too far out for this cell, and is left out. Where Cu has a partly filled d or f shell, its levels are less sure, since its starting structures and spins come from semilocal functionals, and a hybrid too can misplace such a shell. No sure result came of the search for a distortion that traps a hole at a charge of −4, so a lower state at a charge of −3 may have been missed.", "These further numbers aren't settled. Another state at a charge of 0 isn't counted, since some of the charge is in a band. If it is counted, then by DD-RSH-CAM's own states, at +4, +3, +2, +1, 0, −1, −2 and −4, the metastable (0/−1) lies 0.06 eV above the valence-band top, and (+2/−1) lies 0.38 eV above the valence-band top. The energy of so spread a hole depends on the cell. At its one k-point, the perfect crystal's highest filled level lies 0.12 eV below the valence-band top, and the hole gains up to 0.11 eV by exchange with itself."]}, "run_times": ["HSE06 single point, with a search for lower states, in our DFT code, 2 runs (60 atoms): 369 to 728 s each on 8 vCPUs (Intel Xeon).", "HSE06 relaxation, with a search for lower states, in our DFT code, 16 runs (60 atoms): 395 to 3,821 s each on 8 vCPUs (AMD EPYC, Intel Xeon).", "HSE06 band edges of the host in our DFT code, 2 runs (20 atoms): 41 to 64 s each on 16 vCPUs (AMD EPYC, Intel Xeon).", "HSE06 relaxation of the host's own cell in our DFT code (20 atoms): 90 s on 8 vCPUs (AMD EPYC).", "DD-RSH-CAM single point, with a search for lower states, in our DFT code, 2 runs (60 atoms): 391 to 1,598 s each on 8 vCPUs (Intel Xeon).", "DD-RSH-CAM relaxation, with a search for lower states, in our DFT code, 16 runs (60 atoms): 618 to 9,244 s each on 8 vCPUs (AMD EPYC, Intel Xeon).", "DD-RSH-CAM band edges of the host in our DFT code, 2 runs (20 atoms): 62 to 90 s each on 16 vCPUs (AMD EPYC, Intel Xeon).", "DD-RSH-CAM relaxation of the host's own cell in our DFT code (20 atoms): 147 s on 8 vCPUs (AMD EPYC).", "HSE06 single point of a reference in our DFT code, 2 runs (1 to 2 atoms): 14 to 64 s each on 8 vCPUs (AMD EPYC, Intel Xeon).", "r²SCAN+rVV10 single point, with a search for lower states, in our DFT code, 5 runs (60 atoms): 104 to 157 s each on 8 vCPUs (AMD EPYC, Intel Xeon).", "r²SCAN+rVV10 single point of a reference in our DFT code, 2 runs (1 to 2 atoms): 3 to 10 s each on 8 vCPUs (AMD EPYC).", "G₀W₀ of the host in our DFT code (20 atoms): 87 s on 16 vCPUs (Intel Xeon).", "G₀W₀ of a doped supercell in our DFT code (60 atoms): 110 s on 16 vCPUs (AMD EPYC)."]}